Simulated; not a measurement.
{"formula": "YRh3Sn2", "space_group": "P6/mmm", "property": "optical response and colour of a metal", "method": {"name": "r²SCAN", "program": "dft", "known_error": "In our tests on 21 metals, its reflectance near 633 nm missed the measured one by 4 percentage points in the median, but by 19 to 28 in copper, TiN and AuAl₂, and in an earlier test by 38 in VN."}, "notes": ["The spectrum is that of independent particles, without local fields or spin–orbit coupling. The free electrons' damping isn't calculated, but taken as 0.1 eV. The transitions between bands are smeared by 0.1 eV, and their lifetimes, which would smooth peaks and dips, are left out.", "A reflectance is a flat surface's at normal incidence, and the colour is that of its mirror reflection in daylight. They and ε are means over polarisations. The film is free-standing and has that mean ε, and the sunlight is AM1.5G. The sphere is far smaller than the wavelength, and a value for a range is a mean over photon energy. The dip is the lowest clear local minimum from 390 to 750 nm, and its place is only rough.", "The lowest plasmon is taken as the first energy at which ε₁ rises through zero with an ε₂ under 2, or under 5 if that zero is sharp. The strongest peak of energy loss can lie far higher. Over 8 eV ε₁ often grazes zero, so the plasmon can be many eV wide, and another zero could have counted. Its energy hasn't been tested against measurement."], "caution": "Some of these results are doubtful; see the notes after them.", "values": {"unscreened_plasma_energy_of_free_electrons_eV": 4.72, "least_unscreened_plasma_energy_over_polarisations_eV": 2.26, "polarisation_of_plasmon_and_onset": "along c", "lowest_plasmon_eV": 14.54, "interband_onset_eV": null, "reflectance_percent": {"450 nm": 52, "550 nm": 45, "633 nm": 62, "650 nm": 66}, "permittivity_at_633_nm": {"ε1": -7.0, "ε2": 11}, "dip_in_reflectance": {"wavelength_nm": 520, "reflectance_percent": 43}, "interband_ε2": {"0.5 eV": 34, "0.75 eV": 35, "1 eV": 38, "1.25 eV": 25, "1.5 eV": 22, "2 eV": 11, "3 eV": 7.7, "5 eV": 6.7}, "plasmonic_quality_−ε1/ε2_at_633_nm": 0.61, "colour_CIELAB": {"L*": 75, "a*": 12, "b*": -1, "C*": 12}, "sunlight_absorbed_by_an_opaque_piece_percent": 40, "daylight_through_a_10_nm_film_percent": 37, "width_of_hyperbolic_range_eV": 0.0, "absorption_of_a_small_sphere_in_water_um2_per_um3": {"400 to 700 nm": 22, "700 to 1350 nm": 3.6}, "mean_interband_ε2_from_800_to_2500_nm": 31}, "structure": {"cell": {"a": 5.733, "c": 4.075}, "sites": [["Y", "1a", 0, 0, 0], ["Rh", "3g", 0.5, 0, 0.5], ["Sn", "2c", "1/3", "2/3", 0]], "relaxed_in": "r²SCAN", "starting_structure": "a calculated one from the Alexandria database"}, "ground_state": {"method": "r²SCAN", "program": "dft", "energy_above_hull_meV_per_atom": 89, "magnetic_order": "none"}, "notes_on_the_results": {"notes": ["The free electrons' plasma energy is 4.72 eV (2.3 across c and 7.5 along c). The plasmon is given for light polarised along c, where the crystal conducts best. That polarisation's ε₁ first rises through zero at 3.27 eV, but with an ε₂ of 10 that is too damped to count as a plasmon. The lowest zero that is sharp, or has little loss, is the plasmon at 14.54 eV.", "Up to 8 eV, the mean ε₂ of the transitions between bands has local peaks of 14 at 2.6 eV, 11 at 3.6 eV and 7.9 at 6.0 eV. For light polarised along c, the ε₂ of the transitions between bands is already over 1 at 0.3 eV, the lowest energy that is looked at, so no onset is given. A clear window, in which it stays under 1 just above the plasmon, is looked for only where the plasmon lies under 5 eV.", "At 633 nm, by axis, ε is −5.2 + 13i across c and −10 + 7.4i along c. Depending on the polarisation, it reflects 56% across c and 73% along c, a contrast of 16 points by the unrounded values.", "Between 0.5 and 5 eV, a small sphere of it in water absorbs with its most prominent peak at 3.00 eV, where its cross-section for each volume is 39 μm² per μm³ and ε is −2.3 + 8.0i for the polarisation that absorbs most. By 5 eV that cross-section has risen further, to 58. The sphere's plasmon needs ε₁ near −3.5 and a small ε₂.", "From 3.48 eV to 6.09 eV, ε₁ is negative for one polarisation and positive for another, and that is the widest of several such stretches. But to count as hyperbolic it has to be larger in size than ε₂ in both, and no such range is 0.05 eV wide. Within that stretch it comes nearest at 4.84 eV, where ε is 3.3 + 6.7i across c and −3.8 + 7.1i along c.", "Its free electrons move almost only along one direction. Such a metal often opens a gap by a Peierls distortion, which needs a larger cell or less symmetry than the relaxation allows."]}, "run_times": {"this_property": ["r²SCAN single point with independent-particle optics (6 atoms, 704 k-points, 102 bands, k·p interpolation between the k-points): 97 s on 4 vCPUs (Intel Xeon)."]}}